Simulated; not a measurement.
{"formula": "SrPtGeO5", "space_group": "C2/c", "property": "electronic permittivity and Born charges", "method": {"name": "HSE06 perturbation theory, with the ions held, on the structure from r²SCAN", "program": "dft", "known_error": "In our tests of HSE06 on 19 crystals without moments, the electronic permittivity was typically 2% from the measured one, and at worst 35% too low."}, "notes": ["The indices and the reflectance, at normal incidence, hold well below the gap and above the vibrations, and the polarisability is by Clausius and Mossotti's relation. A single permittivity is a mean over directions, and the single index and the reflectance follow from the mean electronic permittivity. The principal indices are listed lowest first, and the birefringence is their spread.", "Tensors have x along a and y in the plane of a and b, and a Born tensor is that of the atom at its site's listed position, with a row for each direction of the field. An element's sites are numbered in the structure's order.", "The values leave out spin–orbit coupling."], "caution": "Some of these results are doubtful; see the notes after them.", "structure": {"cell": {"a": 6.787, "b": 9.234, "c": 7.28, "beta": 115.48}, "sites": [["Sr", "4e", 0, 0.3403, 0.25], ["Pt", "4a", 0, 0, 0], ["Ge", "4e", 0, 0.6944, 0.25], ["O", "4e", 0, 0.085, 0.25], ["O", "8f", 0.1033, 0.2029, 0.6077], ["O", "8f", 0.1911, 0.4263, 0.9293]], "relaxed_in": "r²SCAN", "starting_structure": "a calculated one from the Alexandria database"}, "values": {"electronic_permittivity": 4.7, "refractive_index": 2.17, "principal_refractive_indices": [2.112, 2.151, 2.239], "birefringence": 0.127, "reflectance_below_the_gap": 0.136, "electronic_polarisability_Å3_per_formula_unit": 13.6, "electronic_permittivity_tensor": [[4.53, 0, -0.18], [0, 4.63, 0], [-0.18, 0, 4.94]], "born_charges_e": [{"site": "Sr", "mean": 2.59, "tensor": [[2.72, 0, 0.22], [0, 2.83, 0], [0.28, 0, 2.21]]}, {"site": "Pt", "mean": 3.25, "tensor": [[3.34, 0.14, -0.56], [0.48, 3.07, 0.16], [-0.06, 0.91, 3.32]]}, {"site": "Ge", "mean": 3.89, "tensor": [[3.39, 0, 1.17], [0, 4.43, 0], [-0.33, 0, 3.85]]}, {"site": "O1", "mean": -1.88, "tensor": [[-1.42, 0, 1.17], [0, -1.13, 0], [1.11, 0, -3.11]]}, {"site": "O2", "mean": -1.92, "tensor": [[-1.48, 0.22, 0.04], [0.32, -2.67, -0.77], [0.19, -0.73, -1.61]]}, {"site": "O3", "mean": -2.0, "tensor": [[-2.53, -0.93, -1.04], [-0.74, -1.94, -0.43], [-0.69, -0.42, -1.53]]}]}, "ground_state": {"method": "r²SCAN", "program": "dft", "energy_above_hull_meV_per_atom": 34, "magnetic_order": "none"}, "notes_on_the_results": {"notes": ["Where the gap without exact exchange is narrow or closed, as it is here, HSE06's electronic permittivity can be far off.", "The structure's stability wasn't tested in HSE06. In r²SCAN a vibration at Γ is imaginary, at 50i cm⁻¹.", "The remaining notes are on the crystal's structure and ground state.", "In our tests on compounds of Rh, Ir, Pd, Pt or Au with oxygen or a halogen, so narrow a gap in r²SCAN was typically 45 to 65% narrower than HSE06's, which may itself be too wide."]}, "run_times": {"this_property": ["HSE06 single point (16 atoms, 45 k-points): 27 s on 16 vCPUs (Intel Xeon).", "HSE06 DFPT permittivity and Born charges with their ground state (16 atoms, 45 k-points, further k-points of its own for the field's response): 5.3 min on 16 vCPUs (Intel Xeon).", "Together these used 92 vCPU-minutes."]}}